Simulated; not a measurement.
{"formula": "ZrCu6Ga6", "space_group": "Immm", "property": "plasma frequency and Fermi velocity", "method": {"name": "r²SCAN", "program": "The DFT code and BoltzTraP2 26.3.1", "known_error": "In our tests on 28 metals, its plasma frequencies missed the measured ones by 13% in the median and were mostly too high, most of all in the magnets Fe and FeSn, at 1.7 and 2.6 times the measured."}, "notes": ["BoltzTraP2 interpolated the bands from 463 irreducible k-points. The sums over the Fermi surface are at 300 K, without spin–orbit coupling. The plasma frequency is Drude's, unscreened. All electrons are taken to have one mean free path λ, which isn't calculated. Correlations that make electrons heavier are left out."], "values": {"plasma_frequency_eV": 5.0, "rms_fermi_velocity_1e5_m_per_s": 7.82, "resistivity_times_mean_free_path_1e-16_ohm_m2": 16.3, "lowest_plasma_frequency_eV": 4.85, "highest_plasma_frequency_eV": 5.23, "resistivity_times_mean_free_path_along_best_axis_1e-16_ohm_m2": 15.1, "resistivity_times_mean_free_path_along_worst_axis_1e-16_ohm_m2": 17.6}, "structure": {"cell": {"a": 5.124, "b": 8.285, "c": 8.51}, "sites": [["Zr", "2a", 0, 0, 0], ["Cu", "4h", 0, 0.2577, 0.5], ["Cu", "8k", 0.25, 0.25, 0.25], ["Ga", "4g", 0, 0.3457, 0], ["Ga", "4i", 0, 0, 0.3419], ["Ga", "4j", 0.5, 0, 0.173]], "relaxed_in": "r²SCAN", "starting_structure": "a calculated one from the Alexandria database"}, "ground_state": {"method": "r²SCAN", "program": "dft", "energy_above_hull_meV_per_atom": 0, "magnetic_order": "none"}, "notes_on_the_results": {"notes": ["The plasma frequency is 5.23 eV along a, 4.93 along c and 4.85 along b, with a root mean square of 5.00. On their own k-mesh, these sums have 0.22 states per eV and atom at the Fermi level.", "The resistivity times λ is 15.1 × 10⁻¹⁶ Ω m² along a, 16.6 along c and 17.6 along b, with a harmonic mean of 16.3."]}, "run_times": {"this_property": ["r²SCAN single point with band energies, 4 runs (13 atoms, 256 k-points): from 32 s (bands at 200 k-points) to 93 s (bands at 463 k-points) on 4 vCPUs, summing to 4.2 min.", "r²SCAN single point with band energies (13 atoms, 256 k-points, bands at 320 k-points): 3 s on one H100 GPU.", "BoltzTraP2, band interpolation and Boltzmann transport, 3 runs (13 atoms, 5 bands): from 8 s (72 irreducible k-points) to 10 s (200 irreducible k-points) on 4 vCPUs (Intel Xeon), summing to 27 s.", "Together these used 18 vCPU-minutes and 3 s of an H100."]}}